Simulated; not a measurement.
{"formula": "AlCrWO6", "space_group": "P-31c", "property": "Bader charges", "method": {"name": "r²SCAN+U (U = 1 eV on Cr and 3 eV on W), with Bader's analysis of the density", "program": "our DFT code", "known_error": "In our tests on over 100 crystals, our DFT code's and VASP's mean charges of an element differed by 0.01 e in the median, and by about 0.3 e at most, in perchlorates, where our DFT code's match a calculation with all the electrons."}, "notes": ["A Bader charge is not an oxidation state: in a salt it's usually smaller, and in an alloy it also counts how the atoms share the space.", "Our own script averages the atoms' charges, and gives any maximum of the density on a bond between two like atoms of a non-metal or metalloid to those atoms.", "The values leave out spin–orbit coupling.", "The remaining notes are on the crystal's structure and ground state.", "In our tests on oxides, the gap in r²SCAN with a U missed measured ones by 0.5 eV on average, and was about as often too wide as too narrow.", "r²SCAN+U can choose the wrong magnetic order, or give one to a crystal that really has none."], "structure": {"cell": {"a": 4.891, "c": 8.639}, "sites": [["Al", "2c", "1/3", "2/3", 0.25], ["Cr", "2b", 0, 0, 0], ["W", "2d", "2/3", "1/3", 0.25], ["O", "12i", 0.0027, 0.3442, 0.1313]], "relaxed_in": "r²SCAN+U (U = 1 eV on Cr and 3 eV on W)", "starting_structure": "a calculated one from the Alexandria database"}, "values": {"mean_charges_e": {"Al": 2.59, "Cr": 1.98, "W": 3.21, "O": -1.3}, "mean_basin_volumes_Å3": {"Al": 3.1, "Cr": 8.0, "W": 8.4, "O": 11.7}}, "ground_state": {"method": "r²SCAN+U", "program": "our DFT code", "energy_above_hull_meV_per_atom": 91, "magnetic_order": "antiferromagnetic"}, "run_times": {"this_property": ["Our DFT code, r²SCAN+U single point with Bader charges (36 atoms, 160 k-points, spin-polarised): 44 s on 16 vCPUs (AMD EPYC)."]}}